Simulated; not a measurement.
{"formula": "Ho2NiAs2", "space_group": "P6_3/mmc", "property": "optical response and colour of a metal", "method": {"name": "r²SCAN", "program": "our DFT code", "known_error": "In our tests on 21 metals, its reflectance near 633 nm missed the measured one by 4 percentage points in the median, but by 19 to 28 in copper, TiN and AuAl₂, and in an earlier test by 38 in VN."}, "notes": ["The spectrum is that of independent particles, without local fields or spin–orbit coupling. The free electrons' damping isn't calculated, but taken as 0.1 eV. The transitions between bands are smeared by 0.1 eV, and their lifetimes, which would smooth peaks and dips, are left out.", "A reflectance is a flat surface's at normal incidence, and the colour is that of its mirror reflection in daylight. They and ε are means over polarisations. The film is free-standing and has that mean ε, and the sunlight is AM1.5G. The sphere is far smaller than the wavelength, and a value for a range is a mean over photon energy.", "The 4f electrons of Ho are held in the core, so every transition from or to them is missing.", "The lowest plasmon is taken as the first energy at which ε₁ rises through zero with an ε₂ under 2, or under 5 if that zero is sharp. The strongest peak of energy loss can lie far higher.", "The remaining notes are on the crystal's structure and ground state.", "Ho is calculated as trivalent, with its 4f electrons held in the core, so their moment and levels are left out. Its PAW file is pslibrary's, regenerated with an added f projector that was set by agreement with VASP."], "values": {"unscreened_plasma_energy_of_free_electrons_eV": 2.14, "least_unscreened_plasma_energy_over_polarisations_eV": 1.68, "polarisation_of_plasmon_and_onset": "across c", "lowest_plasmon_eV": 0.56, "interband_onset_eV": null, "width_of_clear_window_above_plasmon_eV": 0.0, "reflectance_percent": {"450 nm": 38, "550 nm": 41, "633 nm": 41, "650 nm": 40}, "permittivity_at_633_nm": {"ε1": 7.9, "ε2": 9.2}, "interband_ε2": {"0.5 eV": 1.7, "0.75 eV": 7.7, "1 eV": 15, "1.25 eV": 24, "1.5 eV": 17, "2 eV": 9.2, "3 eV": 10, "5 eV": 9.4}, "colour_CIELAB": {"L*": 70, "a*": -1, "b*": 3, "C*": 3}, "sunlight_absorbed_by_an_opaque_piece_percent": 57, "daylight_through_a_10_nm_film_percent": 35, "width_of_hyperbolic_range_eV": 0.14, "absorption_of_a_small_sphere_in_water_um2_per_um3": {"400 to 700 nm": 14, "700 to 1350 nm": 5.3}, "mean_interband_ε2_from_800_to_2500_nm": 14}, "structure": {"cell": {"a": 4.06, "c": 14.126}, "sites": [["Ho", "4f", "1/3", "2/3", 0.6175], ["Ni", "2b", 0, 0, 0.25], ["As", "2a", 0, 0, 0], ["As", "2c", "1/3", "2/3", 0.25]], "relaxed_in": "r²SCAN", "starting_structure": "a calculated one from the Materials Project"}, "ground_state": {"method": "r²SCAN", "program": "our DFT code", "energy_above_hull_meV_per_atom": 27, "magnetic_order_without_4f_moments": "none"}, "notes_on_the_results": {"notes": ["The free electrons' plasma energy is 2.14 eV (2.3 across c and 1.7 along c). The plasmon is given for light polarised across c, where the crystal conducts best. With the transitions between bands, the lowest plasmon lies at 0.56 eV, where that polarisation's ε₁ rises through zero and ε₂, with the free electrons' part, is 4.3. With such a loss a zero counts only if its width is under a fifth of its energy, and this one's width is 0.08 eV, which depends on the assumed damping. By axis, the lowest plasmons are: 0.56 eV across c and none under 8 eV (a zero at 0.32 eV is too damped) along c.", "Up to 8 eV, the mean ε₂ of the transitions between bands has local peaks of 25 at 1.3 eV, 13 at 2.4 eV and 11 at 5.4 eV. For light polarised across c, the ε₂ of the transitions between bands is already over 1 at 0.3 eV, the lowest energy that is looked at, so no onset is given. It is over 1 at the plasmon, so no clear window, in which it would stay under 1, opens there.", "At 633 nm, by axis, ε is 13 + 7.6i across c and −2.0 + 12i along c. Depending on the polarisation, it reflects 36% across c and 49% along c, a contrast of 13 points.", "Between 0.5 and 5 eV, a small sphere of it in water absorbs with its most prominent peak at 0.54 eV, where its cross-section for each volume is 7.8 μm² per μm³ and ε is −2.7 + 4.9i for the polarisation that absorbs most. By 5 eV that cross-section has risen further, to 35. The sphere's plasmon needs ε₁ near −3.5 and a small ε₂.", "From 0.37 eV to 0.51 eV the crystal is hyperbolic: ε₁ is negative for one polarisation and positive for another, and in both larger in size than ε₂. The loss matters least at 0.44 eV, where ε is −17 + 12i across c and 13 + 3.7i along c. Its lower end is set by the positive ε₁, and just beyond it ε is 5.2 + 6.8i along c. Its upper end is set by the negative ε₁, and just beyond it ε is −5.2 + 5.4i across c."]}, "run_times": {"this_property": ["Our DFT code, r²SCAN single point with independent-particle optics (10 atoms, 363 k-points, 89 empty bands): 16 min on 4 vCPUs (AMD EPYC)."]}}